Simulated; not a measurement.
{"formula": "TlCrHfSe4", "space_group": "P2/m", "property": "electric field gradients and quadrupole couplings", "method": {"name": "r²SCAN+rVV10", "program": "dft", "known_error": "In our tests on 74 crystals, none a known magnet or with a U, 83 quadrupole couplings lay typically 10% from the measured ones, but small ones can be far off, and in four salts with nearly degenerate d orbitals Fe's Mössbauer splittings were mostly 1.6 to 3 times too large."}, "notes": ["The gradients are for atoms at rest. Vzz is the tensor's principal value of largest size. A coupling is the size of eQVzz/h, for the isotope's tabulated quadrupole moment Q (Stone, IAEA, INDC(NDS)-0833, 2021). A site's number counts its element's sites in the structure's order.", "Spin–orbit coupling is left out, which can move the gradients at and beside Tl and Hf. In our tests it moved some heavy elements' by next to nothing, and Bi's in Bi₂Se₃ by over half.", "We haven't compared a gradient at Tl with measurement, so the known error doesn't cover it.", "The gradients are those of the magnetic state, whose order, uneven filling of the orbitals or slight distortion can give a site a gradient or an asymmetry that the structure's symmetry forbids. Where it makes a site's atoms differ, the largest is given. An NQR line leaves out the hyperfine field of that order, which would split it.", "The remaining notes are on the crystal's structure and ground state.", "Without a U, the gap in r²SCAN+rVV10 of a compound with moments on an open d shell can be several times too narrow.", "With spin–orbit coupling a gap in r²SCAN+rVV10 is usually too narrow, so it needn't be nearer the real one than the gap without.", "r²SCAN+rVV10 can choose the wrong magnetic order, or give one to a crystal that really has none."], "structure": {"cell": {"a": 6.386, "b": 3.762, "c": 7.9, "beta": 91.41}, "sites": [["Tl", "1a", 0, 0, 0], ["Cr", "1c", 0, 0, 0.5], ["Hf", "1h", 0.5, 0.5, 0.5], ["Se", "2m", 0.3337, 0, 0.693], ["Se", "2n", 0.1481, 0.5, 0.3166]], "relaxed_in": "r²SCAN+rVV10", "starting_structure": "a calculated one, made by putting other elements into a structure from the Materials Project or the Crystallography Open Database and relaxing it with the learned potential PET-OMat"}, "values": {"sites": {"Tl": {"Vzz_1e21_V_per_m2": -11.1, "asymmetry": 0.4}, "Cr": {"Vzz_1e21_V_per_m2": 1.07, "asymmetry": 0.49, "Vzz_axis": "at 59° to its shortest bond (to Se)", "isotope": "53Cr", "quadrupole_coupling_size_MHz": 3.89, "highest_NQR_line_MHz": 2.02}, "Hf": {"Vzz_1e21_V_per_m2": 3.16, "asymmetry": 0.26, "isotope": "177Hf", "quadrupole_coupling_size_MHz": 258, "highest_NQR_line_MHz": 54.8}, "Se1": {"Vzz_1e21_V_per_m2": 7.79, "asymmetry": 0.57}, "Se2": {"Vzz_1e21_V_per_m2": -8.94, "asymmetry": 0.37}}}, "ground_state": {"method": "r²SCAN+rVV10", "program": "dft", "energy_above_hull_meV_per_atom": 17, "magnetic_order": "antiferromagnetic"}, "notes_on_the_results": {"notes": ["By Löwdin's projections, Cr's d orbitals hold 4.73 electrons, and dxy + dx²−y² − (dxz + dyz)/2 − dz² is +0.01, with z along the axis of Vzz. These counts move charge from anions to cations, so they compare only between sites with like neighbours, and to about 0.03 electron. A positive imbalance makes Vzz more positive, but uneven p orbitals, which aren't counted, often outweigh it."]}, "run_times": {"this_property": ["r²SCAN+rVV10 single point with electric field gradients (14 atoms, 100 k-points, spin-polarised): 19 s on 16 vCPUs (AMD EPYC).", "r²SCAN+rVV10 single point (14 atoms, 100 k-points, spin-polarised): 38 s on 16 vCPUs (Intel Xeon).", "Together these used 15 vCPU-minutes."]}}